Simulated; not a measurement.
{"formula": "Sr3Sn2O7", "space_group": "Cmcm", "property": "infrared spectrum", "method": {"name": "r²SCAN, from the harmonic vibrations at Γ and the Born charges", "program": "dft", "known_error": "In our tests of r²SCAN on 200 measured infrared and Raman lines of 41 crystals, half of the frequencies were within 1.6% and nine in ten within 7%, soft ones worst, but no intensity was compared with a measurement."}, "notes": ["By symmetry, the optical modes are 10Ag + 12B1g + 7B2g + 7B3g, seen in Raman spectra alone; 8B1u + 11B2u + 9B3u, seen in infrared spectra alone; and 5Au, seen in neither.", "The lines are at their harmonic, transverse frequencies, and a negative one is imaginary. Stability away from Γ wasn't calculated. Only some are described one by one, mostly the strongest. Intensities are areas, averaged over directions and for a mole of the formula as it's written. A relative one has the largest as 100, and is null where symmetry forbids the line. Brackets give the direction of the field that is absorbed. Only the main shares of the kinetic energy are given. A line with no motion named may still stretch bonds.", "The values leave out spin–orbit coupling.", "The remaining notes are on the crystal's structure and ground state.", "The gap in r²SCAN is typically 20 to 30% too narrow, by our tests."], "caution": "Some of these results are doubtful; see the notes after them.", "values": {"infrared_active_lines": 28, "strongest_line_cm-1": null, "as_calculated_for_the_unstable_structure": {"strongest_line_cm-1": 280, "its_intensity_km_per_mol": 1265, "total_intensity_km_per_mol": 8327, "highest_polar_longitudinal_frequency_cm-1": 761, "lines": [{"frequency_cm-1": -55, "symmetry": "B1u (∥ c)", "relative_intensity": 0, "raman_active": false, "kinetic_energy": "O 57%, Sr 43%"}, {"frequency_cm-1": -18, "symmetry": "B2g", "relative_intensity": null, "raman_active": true, "kinetic_energy": "O 65%, Sr 34%"}, {"frequency_cm-1": 106, "symmetry": "B1u (∥ c)", "relative_intensity": 48, "raman_active": false, "kinetic_energy": "Sr 49%, O 37%"}, {"frequency_cm-1": 258, "symmetry": "B1u (∥ c)", "relative_intensity": 86, "raman_active": false, "kinetic_energy": "O 76%, Sn 24%"}, {"frequency_cm-1": 280, "symmetry": "B2u (∥ b)", "relative_intensity": 100, "raman_active": false, "kinetic_energy": "O 83%, Sn 15%"}, {"frequency_cm-1": 326, "symmetry": "B3u (∥ a)", "relative_intensity": 81, "raman_active": false, "kinetic_energy": "O 60%, Sn 39%"}, {"frequency_cm-1": 577, "symmetry": "B3u (∥ a)", "relative_intensity": 75, "raman_active": false, "kinetic_energy": "O 95%", "motion": "stretches Sn–O"}, {"frequency_cm-1": 647, "symmetry": "B1u (∥ c)", "relative_intensity": 77, "raman_active": false, "kinetic_energy": "O 95%", "motion": "stretches Sn–O"}, {"frequency_cm-1": 663, "symmetry": "B2u (∥ b)", "relative_intensity": 70, "raman_active": false, "kinetic_energy": "O 95%", "motion": "stretches Sn–O"}, {"frequency_cm-1": 767, "symmetry": "B1g", "relative_intensity": null, "raman_active": true, "kinetic_energy": "O 100%", "motion": "stretches Sn–O"}], "all_absorbing_lines_cm-1": [-55, 106, 111, 129, 142, 146, 149, 161, 175, 197, 216, 224, 240, 258, 273, 280, 283, 323, 326, 372, 406, 531, 536, 577, 647, 663, 693, 757], "their_relative_intensities": [1, 48, 0, 0, 7, 10, 6, 10, 13, 6, 0, 7, 8, 86, 10, 100, 7, 22, 81, 0, 0, 1, 1, 75, 77, 70, 12, 1]}}, "structure": {"cell": {"a": 20.539, "b": 5.798, "c": 5.722}, "sites": [["Sr", "4c", 0, 0.2468, 0.25], ["Sr", "8g", 0.1868, 0.2388, 0.25], ["Sn", "8g", 0.0985, 0.7489, 0.25], ["O", "4c", 0, 0.6832, 0.25], ["O", "8e", 0.0842, 0, 0], ["O", "8e", 0.3897, 0, 0], ["O", "8g", 0.197, 0.8038, 0.25]], "relaxed_in": "r²SCAN", "starting_structure": "a calculated one from the Materials Project"}, "ground_state": {"method": "r²SCAN", "program": "dft", "energy_above_hull_meV_per_atom": 1, "magnetic_order": "none"}, "notes_on_the_results": {"notes": ["The second strongest line, at 258 cm⁻¹, is 86% as strong as the strongest, so a small error could make them change places. No line or strength counts as a value, since the structure is unstable.", "The Born charges, as means over directions and each element's atoms, are 2.47 for Sr, 4.15 for Sn and −2.24 for O.", "An imaginary frequency means that in r²SCAN the crystal would distort along that vibration. Moving the atoms along the vibration at 55i cm⁻¹ would lower the space group to Cmc2_1."]}, "run_times": {"this_property": ["r²SCAN DFPT Γ-point phonons, permittivity and Born charges with their ground state (24 atoms, 32 k-points, 64-point k-mesh for the field's response in a reduced basis): 20 min on 16 vCPUs (Intel Xeon)."]}}